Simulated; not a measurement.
{"formula": "Sr2Sb2O2Te3", "space_group": "C2/m", "property": "band gap under pressure", "method": {"name": "r²SCAN+rVV10, from cells of slightly less and more volume with the shape and atoms relaxed, at 0 K", "program": "dft", "known_error": "In our tests of r²SCAN on nine mostly stiff crystals without moments, the gap's dE/d ln V was on average 1.0 eV from the measured one and its dE/dP 7 meV per GPa, though a soft crystal's error per GPa can be many times that."}, "notes": ["The slopes leave out spin–orbit coupling, which can change them.", "The remaining notes are on the crystal's structure and ground state.", "Without spin–orbit coupling, a narrow gap in r²SCAN+rVV10 of a compound of Sb, Te, Hg or Tl can be too wide as well as too narrow."], "structure": {"cell": {"a": 13.977, "b": 4.225, "c": 9.596, "beta": 121.16}, "sites": [["Sr", "4i", 0.1167, 0, 0.4064], ["Sb", "4i", 0.3103, 0, 0.8535], ["O", "4i", 0.3122, 0, 0.6483], ["Te", "2a", 0, 0, 0], ["Te", "4i", 0.3706, 0, 0.2849]], "relaxed_in": "r²SCAN+rVV10", "starting_structure": "a guess, made by putting other elements into another crystal's structure, and relaxing or resizing it with learned potentials"}, "values": {"gap_slope_with_pressure_meV_per_GPa": -98.4, "gap_slope_with_log_volume_eV": 3.58, "least_direct_gap_slope_with_log_volume_eV": 1.45, "hydrostatic_bulk_modulus_GPa": 36.4}, "ground_state": {"method": "r²SCAN+rVV10", "program": "dft", "energy_above_hull_meV_per_atom": 0, "band_gap_eV": 0.37, "band_gap_with_spin_orbit_eV": 0.31, "magnetic_order": "none"}, "notes_on_the_results": {"notes": ["With 1% less and more volume (steps of 0.01 in ln V), and the shape and atoms relaxed, the pressure changes by +0.38 and −0.35 GPa, which is a bulk modulus of 36.4 GPa. Each 1% of volume changes a by 0.51%, b by 0.22% and c by 0.42%, and the angles too.", "The r²SCAN+rVV10 gap changes by −36 meV when squeezed and by +36 meV when stretched, so dE/d ln V is 3.58 eV and dE/dP is −98.4 meV per GPa.", "The least direct gap changes by −15 meV when squeezed and by +14 meV when stretched, so its dE/d ln V is 1.45 eV and its dE/dP is −39.7 meV per GPa."]}, "run_times": {"this_property": ["r²SCAN+rVV10 relaxation in a fixed cell, 7 runs (9 atoms, 189 k-points): from 10 s (1 step) to 22 s (3 steps) on 16 vCPUs (AMD EPYC), summing to 2.0 min.", "r²SCAN+rVV10 single point with band energies, 3 runs (9 atoms, 108 k-points, bands at 61 k-points): 8 to 11 s each on 16 vCPUs (AMD EPYC), summing to 29 s.", "Together these used 39 vCPU-minutes."]}}